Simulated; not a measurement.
{"title": "GaCl leaving (*Sb)₂(*SbH)GaCl, on bare GaSb(110) (after 1 HCl)", "sort": "desorption of a product", "process": "chemical etching, by neutral molecules or atoms in a vacuum, with no ions, light or solvent", "equation": "(*Sb)₂(*SbH)GaCl → the surface without it + GaCl(g)", "notation": "A star marks an atom that is bound to the rest of the solid, a dot a dangling bond, and (g) one molecule or atom in the gas.", "surface": "bare GaSb(110). The surface had already been through *Ga + *Sb + HCl(g) → *Ga–Cl + *Sb–H. Each earlier step gave the lowest such product that a search found, whatever its barrier.", "series": [{"series": "A surface atom desorbs with its end groups (the earlier steps: 1 × HCl on one cation; what leaves with it: Cl)", "what_changes": "the surface and its site", "here": "bare GaSb(110); Ga"}, {"series": "A surface atom desorbs with its end groups (the surface: bare GaSb(110); the earlier steps: 1 × HX on one Ga; what leaves with it: X; the atom: Ga)", "what_changes": "the halogen X", "here": "Cl"}], "method": {"slab": "The slab was cut from the bulk crystal, with 5 atomic layers and a bare, relaxed back. The lowest 2 are held. For this record DFT relaxed all but the 24 held atoms of the slab's 62 (Ga₃₀Sb₃₀HCl), in a periodic cell of 12.95 by 12.21 Å at 90° (1.58 nm²) that is 25 Å high.", "dft": "Plane-wave PAW DFT, with a cutoff of 510 eV (around which the plane waves fade out), a 2×2 mesh of k-points shifted from Γ by 0.5 and 0.5 of a step, Gaussian smearing of 0.01 eV and a dipole correction. Each gas is one molecule in a box, at the same cutoff. Structures were converged on r²SCAN+rVV10's own forces, to 0.03 eV/Å unless a doubt says otherwise, by our optimiser, in which a learned potential only chooses the next point. Each energy is then a single point with a search for lower electronic states, magnetic ones included. The values in HSE06-D3(BJ), rev-vdW-DF2 and RPBE are such single points on r²SCAN+rVV10's structures, and not those methods' own minima or saddles. RPBE has no dispersion term, so can put a state that dispersion binds, as it does a large adsorbed molecule, far too high.", "search": "Paths were searched with the potential PET-MAD (PET-MAD-S 1.6, learned from r²SCAN without spin), with D3(BJ) added. From 1 choice of reacting atoms it relaxed 95 poses with the bonds half made, tried to climb from 3 of them to saddles, and drove the bonds from 10 other starts, and found 11 paths, repeats included. 5 of the lowest paths were then tried in DFT. The record gives the lowest, preferring those without side reactions. Each saddle has a negative curvature in DFT, and was followed down on both sides. A lower path, or another reaction altogether, may exist. Beside those counts, a second search from 21 new starts, with another learned potential, offered DFT two further paths. The lowest product was also sought by a second search, from new starts.", "zero_point_terms": "They are harmonic, from the vibrations of 13 atoms at and around the reacting bonds, with all the others held."}, "known_errors": ["This sort of step hasn't been checked against measurements. Where 17 saddles from the same search were set against experiments, mostly for small molecules on silicon and metals, r²SCAN+rVV10's energy from the gas was off by 0.38 eV on average (70% of their mean size), and too low in 16.", "In a random 44 steps with a whole barrier, a harder search from another seed moved that by a mean 0.04 eV (3%), and lowered no highest saddle by over 0.05 eV, but in two it found only a barrier 0.3 or 0.5 eV (5 or 48%) higher. Of eight with a partial or stray path, it lowered one by 1.05 eV (75% of those barriers' mean). Of 11 with no barrier, it gave a saddle in one. ", "Energies are electronic ones, extrapolated to no smearing, with no zero-point, thermal or entropy terms and no spin–orbit coupling. They hold for this slab and coverage, and the slab's size wasn't varied for this case.", "A surface that earlier steps prepared may not be in its lowest form. "], "reacting_bonds": {"mechanism_searched": "The reacting Ga atom and its Cl are drawn away from every atom that holds them. They may rest on others before they desorb.", "site_and_mechanism": "directly", "bonds_to_break": ["Ga49–Sb43", "Ga49–Sb55", "Ga49–Sb59"]}, "outcome": "One saddle was found on the path. The step's largest rise is from the surface before the step to the products apart. The group first moves to another site (Ga49–Ga53 and Ga49–Sb60 formed), so the saddles are those of that move, and not of its leaving.", "values": [{"quantity": "barrier, for a move to another site", "definition": "The energy of the saddle less that of the surface before the step.", "eV": {"r²SCAN+rVV10": 1.95, "HSE06-D3(BJ)": 2.1, "rev-vdW-DF2": 1.44, "RPBE": 1.47}, "agreement": "The slab's 3 methods with dispersion span 0.66 eV, or 34% of r²SCAN+rVV10's value.", "zero_point_term_to_add_eV": {"r²SCAN+rVV10": -0.04}}, {"quantity": "reverse barrier, for a move to another site", "definition": "The energy of the saddle less that of the path's end.", "eV": {"r²SCAN+rVV10": 0.88, "HSE06-D3(BJ)": 0.91, "rev-vdW-DF2": 0.75, "RPBE": 0.93}, "agreement": "The slab's 3 methods with dispersion span 0.16 eV, or 18% of r²SCAN+rVV10's value.", "zero_point_term_to_add_eV": {"r²SCAN+rVV10": -0.02}}, {"quantity": "largest rise", "definition": "Each method's own largest rise from one state to a later one, between the reactants and the products, among the states that it calculated. In r²SCAN+rVV10 it's from the surface before the step to the products apart.", "eV": {"r²SCAN+rVV10": 2.18, "HSE06-D3(BJ)": 2.38, "rev-vdW-DF2": 1.53, "RPBE": 1.47}, "agreement": "The slab's 3 methods with dispersion span 0.85 eV, or 39% of r²SCAN+rVV10's value.", "zero_point_term_to_add_eV": {"r²SCAN+rVV10": -0.05}}, {"quantity": "reaction energy", "definition": "The energy of the products apart less that of the surface before the step. It's negative where the step releases energy. The surface after is the lowest of 2 relaxed forms.", "eV": {"r²SCAN+rVV10": 2.18, "HSE06-D3(BJ)": 2.38, "rev-vdW-DF2": 1.53, "RPBE": 0.97}, "agreement": "The slab's 3 methods with dispersion agree on the sign, and span 0.85 eV, or 39% of r²SCAN+rVV10's value. RPBE, without dispersion, has the same sign as r²SCAN+rVV10.", "zero_point_term_to_add_eV": {"r²SCAN+rVV10": -0.05}}, {"quantity": "reaction energy before anything leaves, for a move to another site", "definition": "The energy of the path's end less that of the surface before the step.", "eV": {"r²SCAN+rVV10": 1.07, "HSE06-D3(BJ)": 1.19, "rev-vdW-DF2": 0.7, "RPBE": 0.54}, "agreement": "The slab's 3 methods with dispersion agree on the sign, and span 0.49 eV, or 46% of r²SCAN+rVV10's value. RPBE, without dispersion, has the same sign as r²SCAN+rVV10.", "zero_point_term_to_add_eV": {"r²SCAN+rVV10": -0.03}}, {"quantity": "desorption energy of what leaves", "definition": "The energy of the products apart less that of the path's end. It includes the surface's relaxation afterwards, and no barrier to it was searched for.", "eV": {"r²SCAN+rVV10": 1.11, "HSE06-D3(BJ)": 1.18, "rev-vdW-DF2": 0.83, "RPBE": 0.43}, "agreement": "The slab's 3 methods with dispersion agree on the sign, and span 0.35 eV, or 32% of r²SCAN+rVV10's value. RPBE, without dispersion, has the same sign as r²SCAN+rVV10.", "zero_point_term_to_add_eV": {"r²SCAN+rVV10": -0.02}}], "notes": ["A separate search over sites and conformers found no product of this equation alone that lies more than 0.05 eV below this path's."], "states": {"about": "All of these are r²SCAN+rVV10's, unless a key names another method. An atom's number is its place in the cell, and a bonded neighbour is any atom within about 1.3 times the sum of the covalent radii, which at a saddle can be a mere contact. Energies count from the surface before the step, with any arriving gas far away. An imaginary wavenumber is from DFT's curvature along a direction that the optimiser's model gave, so its size is a lower limit. Stiff vibrations are the harmonic ones above 1300 cm⁻¹, of the atoms around the reacting bonds alone. Atoms' moments are Hirshfeld's. A slab's gap and edges are those of the whole thin slab at its k-points, surface states and underside included, so they aren't the material's own. Those points omit Γ, so they can overstate even the slab's gap, and serve only to compare states. Where a molecule has no bound empty level, its LUMO is a state of its box. The dipole is the whole cell's, and is positive where its positive end is on top.", "in_order": [{"state": "the surface before the step", "is": "a minimum", "energy_eV": 0.0, "lengths_Å": {"Ga49–Sb43": 2.64, "Ga49–Sb55": 2.73, "Ga49–Sb59": 2.63}, "stiff_vibrations_per_cm": [1938], "bonded_neighbours_Å": {"Sb43": "Ga28 2.63, Ga49 2.64, Ga37 2.65, Ga39 2.65", "Ga49": "Cl61 2.20, Sb59 2.63, Sb43 2.64, Sb55 2.73", "Sb55": "H62 1.70, Ga51 2.64, Ga40 2.66, Ga49 2.73", "Sb59": "Ga53 2.61, Ga49 2.63, Ga38 2.65"}, "bader_charges_e": {"Sb43": -0.36, "Ga49": 0.71, "Sb55": 0.03, "Sb59": -0.26}, "gap_eV": {"r²SCAN+rVV10": 1.34, "HSE06-D3(BJ)": 1.68}, "band_edges_from_the_vacuum_eV": {"r²SCAN+rVV10": {"highest_filled": -5.32, "lowest_empty": -3.99}, "HSE06-D3(BJ)": {"highest_filled": -5.46, "lowest_empty": -3.77}}, "dipole_e_Å": -0.18}, {"state": "the path's start", "is": "a minimum", "energy_eV": 0.0, "lengths_Å": {"Ga49–Sb43": 2.64, "Ga49–Sb55": 2.73, "Ga49–Sb59": 2.63}}, {"state": "the saddle", "is": "a saddle", "energy_eV": 1.95, "lengths_Å": {"Ga49–Sb43": 3.34, "Ga49–Sb55": 5.09, "Ga49–Sb59": 2.93}, "imaginary_wavenumber_per_cm": 85, "stiff_vibrations_per_cm": [1861], "bonded_neighbours_Å": {"Sb43": "Ga28 2.64, Ga37 2.66, Ga39 2.73, Sb59 3.50", "Ga49": "Cl61 2.22, Sb60 2.88, Sb59 2.93", "Sb55": "H62 1.73, Ga51 2.61, Ga40 2.67", "Sb59": "Ga53 2.61, Ga38 2.73, Ga49 2.93, Sb43 3.50"}, "bader_charges_e": {"Sb43": -0.3, "Ga49": 0.58, "Sb55": 0.16, "Sb59": -0.06}, "moments_muB": {"cell": 0.0, "Sb59": -0.12}, "gap_eV": {"r²SCAN+rVV10": 0.31, "HSE06-D3(BJ)": 0.53}, "dipole_e_Å": -0.12, "other_bonds_since_the_reactants": "Ga49–Sb60 formed"}, {"state": "the path's end", "is": "a minimum", "energy_eV": 1.07, "lengths_Å": {"Ga49–Sb43": 4.97, "Ga49–Sb55": 7.27, "Ga49–Sb59": 4.04}, "stiff_vibrations_per_cm": [1883], "bonded_neighbours_Å": {"Sb43": "Ga28 2.64, Ga37 2.66, Ga39 2.78, Sb59 2.99", "Ga49": "Cl61 2.17, Ga53 2.55, Sb60 2.92", "Sb55": "H62 1.72, Ga51 2.61, Ga40 2.66", "Sb59": "Ga53 2.71, Ga38 2.73, Sb43 2.99"}, "bader_charges_e": {"Sb43": -0.28, "Ga49": 0.63, "Sb55": 0.12, "Sb59": -0.07}, "gap_eV": {"r²SCAN+rVV10": 1.12, "HSE06-D3(BJ)": 1.43}, "dipole_e_Å": -0.26, "other_bonds_since_the_reactants": "Sb43–Sb59, Ga49–Ga53 and Ga49–Sb60 formed"}, {"state": "the surface after the step", "is": "a minimum", "stiff_vibrations_per_cm": [1879], "bonded_neighbours_Å": {"Sb43": "Ga28 2.64, Ga37 2.66, Ga39 2.79, Sb59 3.00", "Sb55": "H62 1.72, Ga51 2.61, Ga40 2.67", "Sb59": "Ga53 2.64, Ga38 2.74, Sb43 3.00"}, "bader_charges_e": {"Sb43": -0.28, "Sb55": 0.11, "Sb59": -0.08}, "gap_eV": {"r²SCAN+rVV10": 1.06, "HSE06-D3(BJ)": 1.37}, "band_edges_from_the_vacuum_eV": {"r²SCAN+rVV10": {"highest_filled": -5.08, "lowest_empty": -4.02}, "HSE06-D3(BJ)": {"highest_filled": -5.2, "lowest_empty": -3.83}}, "dipole_e_Å": 0.04, "other_bonds_since_the_reactants": "Sb43–Sb59 formed"}, {"state": "the leaving gas", "is": "a molecule of GaCl", "bonded_neighbours_Å": {"Ga49": "Cl61 2.20"}, "bader_charges_e": {"Ga49": 0.65}, "homo_lumo_gap_eV": {"r²SCAN+rVV10": 4.64, "HSE06-D3(BJ)": 5.15}}]}, "structures": {"about": "Positions in Å of the reacting groups and the atoms that hold them, with the vacuum along +z. The minima and saddles are r²SCAN+rVV10's. The slab is periodic in its plane, so two bonded atoms may be printed a cell apart.", "the path's start": "Ga28 4.30 3.02 10.59; Ga37 2.18 -0.06 12.82; Ga38 2.15 6.00 12.84; Ga39 6.43 -0.05 12.85; Ga40 6.46 6.12 12.70; Sb43 4.30 1.52 12.75; Ga49 4.08 3.06 14.88; Ga51 8.83 3.39 14.41; Ga53 0.03 3.49 14.46; Sb55 6.43 4.44 14.76; Sb59 2.15 4.82 15.22; Sb60 2.14 -1.32 15.18; Cl61 4.28 1.77 16.65; H62 6.61 5.51 16.07", "the saddle": "Ga28 4.30 3.00 10.62; Ga37 2.21 0.05 12.67; Ga38 2.30 5.85 12.82; Ga39 6.35 0.08 12.89; Ga40 6.55 5.98 12.81; Sb43 4.21 1.77 12.96; Ga49 2.53 1.32 15.82; Ga51 8.74 3.51 14.43; Ga53 -0.02 3.45 14.40; Sb55 6.41 4.53 15.04; Sb59 2.46 4.10 14.91; Sb60 2.19 -1.41 14.96; Cl61 4.40 1.19 17.01; H62 7.18 5.82 15.89", "the path's end": "Ga28 4.31 3.05 10.57; Ga37 2.10 -0.02 12.61; Ga38 2.32 5.76 12.89; Ga39 6.35 0.17 12.93; Ga40 6.58 6.04 12.87; Sb43 4.07 1.74 12.84; Ga49 0.49 0.84 16.17; Ga51 9.01 3.51 14.47; Ga53 0.27 2.89 14.67; Sb55 6.66 4.51 15.05; Sb59 2.83 3.77 14.67; Sb60 2.07 -1.30 14.98; Cl61 0.40 0.35 18.28; H62 7.33 5.83 15.93"}, "run_times": ["search for the lowest product with the learned potential PET-MAD and D3(BJ), 2 runs (62 atoms): 101 to 131 s each on 16 vCPUs (AMD EPYC).", "r²SCAN+rVV10 relaxation, with the learned potential PET-MAD choosing the steps, 7 runs (60 to 62 atoms): 65 to 379 s each on 16 vCPUs (Intel Xeon).", "r²SCAN+rVV10 single point, with a search for lower electronic states, 11 runs (60 to 62 atoms): 93 to 958 s each on 16 vCPUs (AMD EPYC, Intel Xeon).", "r²SCAN+rVV10 relaxation of a molecule in the DFT code, with the learned potential PET-MAD choosing the steps, 2 runs (2 atoms): 11 to 12 s each on 8 vCPUs (AMD EPYC).", "r²SCAN+rVV10 single point of a molecule in the DFT code, with a search for lower electronic states, 2 runs (2 atoms): 13 to 14 s each on 8 vCPUs (AMD EPYC).", "relaxations with the learned potential PET-MAD and D3(BJ) (62 atoms): 61 s on 8 vCPUs (Intel Xeon).", "search for the step's paths with the learned potential PET-MAD and D3(BJ) (62 atoms): 873 s on 16 vCPUs (Intel Xeon).", "starts for a second search with the learned potential PET-MAD and D3(BJ) (62 atoms): 80 s on 8 vCPUs (Intel Xeon).", "searches for saddles and their ends with a learned potential, and not DFT (62 atoms): 18 s on one shared H100.", "single points on a second search's paths with the learned potential PET-MAD and D3(BJ) (62 atoms): 47 s on 4 vCPUs (AMD EPYC).", "r²SCAN+rVV10 search for saddles and their ends in the DFT code, with the learned potential PET-MAD choosing the steps (62 atoms): 7,181 s on 16 vCPUs (Intel Xeon).", "first guesses at the step's saddles with the learned potential PET-MAD and D3(BJ) (62 atoms): 117 s on 16 vCPUs (AMD EPYC).", "relaxations with a learned potential, and not DFT (60 atoms): 6 s on one shared H100.", "checks of the proposed structures with the learned potential PET-MAD and D3(BJ) (62 atoms): 21 s on 8 vCPUs (Intel Xeon).", "rev-vdW-DF2 single point of a molecule in the DFT code, with a search for lower electronic states (2 atoms): 20 s on 8 vCPUs (Intel Xeon).", "RPBE single point of a molecule in the DFT code, with a search for lower electronic states (2 atoms): 7 s on 8 vCPUs (AMD EPYC).", "HSE06-D3(BJ) single point of a molecule in the DFT code, with a search for lower electronic states (2 atoms): 20 s on 8 vCPUs (Intel Xeon).", "rev-vdW-DF2 single point, with a search for lower electronic states (62 atoms): 112 s on 16 vCPUs (Intel Xeon).", "RPBE single point, with a search for lower electronic states (62 atoms): 194 s on 16 vCPUs (Intel Xeon).", "HSE06-D3(BJ) single point, with a search for lower electronic states (62 atoms): 22 s on one H100.", "rev-vdW-DF2 single points on 3 structures in the DFT code, with a search for lower electronic states (62 atoms): 587 s on 16 vCPUs (Intel Xeon).", "RPBE single points on 3 structures in the DFT code, with a search for lower electronic states (62 atoms): 435 s on 16 vCPUs (Intel Xeon).", "HSE06-D3(BJ) single points on 3 structures in the DFT code, with a search for lower electronic states (62 atoms): 81 s on one H100.", "r²SCAN+rVV10 force constants by finite differences in the DFT code, 4 runs (60 to 62 atoms): 1,147 to 7,355 s each on 16 vCPUs (AMD EPYC, Intel Xeon).", "r²SCAN+rVV10 force constants by finite differences in the DFT code (2 atoms): 41 s on 8 vCPUs (Intel Xeon)."]}